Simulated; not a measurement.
{"formula": "TaPt9Cu2", "space_group": "P4/mmm", "property": "orbital make-up of the electronic states", "method": {"name": "r²SCAN, with Löwdin's projections of the states", "program": "our DFT code", "known_error": "In our tests on 61 crystals, our DFT code and VASP agreed within 0.05 eV on a centre and 1 point on a share nine times in ten, but another choice of orbitals often changes a share by 10 to 60% of itself, and typically moves a centre by 0.1 eV, or by 0.3 for an early metal's d and 0.7 for a metal's p."}, "notes": ["Our DFT code projects the states on free atoms' orbitals, made orthogonal by Löwdin's method, and our own script averages over energy, so counts and shares are approximate.", "A shell's centre is the mean energy of the middle 80% of its filled states, over all its element's atoms, and its marks are the means around their 10% and 90% points. Its count includes its share of the bonds, so a formally empty shell has one too.", "Energies are from the Fermi level, and states are counted down to −12 eV, or −17 for Ta 5d. A shell may have gaps between its marks, so its centre is a mean and needn't be a level. Weight in a distant band can pull a mark far out, and the centre too.", "Densities of states are of both spins, and are converged to about 5%, except beside narrow peaks and in dips. Those at the Fermi level are averaged over about 0.1 eV, so beside a steep edge they take in its tail.", "The rest of the states lies in shells that aren't named, such as most elements' outer s, or in no orbital, as between the atoms. Most metals' empty p shells aren't projected on, so their neighbours' counts and shares take in part of that weight.", "These states are calculated without spin–orbit coupling, which would split Pt 5d and Ta 5d."], "structure": {"cell": {"a": 3.914, "c": 11.614}, "sites": [["Ta", "1a", 0, 0, 0], ["Pt", "1c", 0.5, 0.5, 0], ["Pt", "2e", 0, 0.5, 0.5], ["Pt", "2h", 0.5, 0.5, 0.3345], ["Pt", "4i", 0, 0.5, 0.1679], ["Cu", "2g", 0, 0, 0.3399]], "relaxed_in": "r²SCAN", "starting_structure": "a calculated one from the Alexandria database"}, "values": {"filled_shells": {"Ta 5d": {"electrons_per_atom": 3.8, "centre_eV": -4.14, "lower_mark_eV": -6.9, "upper_mark_eV": -1.0}, "Pt 5d": {"electrons_per_atom": 8.9, "centre_eV": -3.62, "lower_mark_eV": -6.2, "upper_mark_eV": -0.9}, "Cu 3d": {"electrons_per_atom": 9.7, "centre_eV": -2.16, "lower_mark_eV": -4.0, "upper_mark_eV": -0.8}}, "states_at_the_fermi_level_per_eV_per_atom": 1.06, "mean_states_per_eV_per_atom_in_ranges_from_the_fermi_level": {"−1.5 to 0 eV": 1.13, "−0.3 to 0 eV": 0.99, "0 to 0.3 eV": 0.82, "0 to 1.5 eV": 0.4}, "shares_at_the_fermi_level_percent": {"Pt 5d": 70, "Cu 3d": 8, "Ta 5d": 6, "the rest": 16}, "states_at_the_fermi_level_per_eV_per_atom_of_its_element": {"Ta 5d": 0.77, "Pt 5d": 0.99, "Cu 3d": 0.52}}, "ground_state": {"method": "r²SCAN", "program": "our DFT code", "energy_above_hull_meV_per_atom": 26, "magnetic_order": "none"}, "notes_on_the_results": {"notes": ["Within 1.5 eV of the Fermi level the density of states, per eV and atom and averaged over about 0.1 eV, is highest (1.65) at −0.75 eV. Within 1.5 eV of the Fermi level it is lowest (0.19) at +0.80 eV."]}, "run_times": {"this_property": ["Our DFT code, r²SCAN single point with density of states (12 atoms, 243 k-points, 1,734-point k-mesh for the density of states): 31 s on 16 vCPUs (Intel Xeon)."]}}